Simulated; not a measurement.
{"material": "amorphous In₀.₈Mg₀.₂O₁.₄ on GaN", "family": "amorphous insulators on GaN and silicon carbide", "design": {"channel": "GaN", "host": "In", "guest": "Mg", "share": 0.2, "nitrogen": 0}, "what": "one cell of amorphous In₀.₈Mg₀.₂O₁.₄", "formula": "In40Mg10O70", "method": "Quenched from the melt with the learned potential PET-MAD, which also gave the vibrations, and relaxed with its cell in r²SCAN (our DFT code). The gap with vibrations is from one snapshot, so its difference from the gap at rest is noisy. A gap is at Γ. It passes over one filled level for every 20 anions, and up to as many empty ones that are spread over fewer than ten atoms. The optical permittivity is from r²SCAN in VASP.", "check_against_measurements": {"summary": "Barriers for holes were compared with 18 photoemission values from three groups, mostly of simple oxides on GaN. A change of insulator within one group's values was 0.63 eV off, against 1.03 eV for predicting no change, but among the metal oxides alone it was hardly better than predicting no change. Barriers for electrons failed the same check (1.6 eV off, no better than no change), and oxynitrides, the interface's own dipole and the other properties are unchecked.", "properties": {"barrier for holes": {"bar": "missed, with an error in a change of 0.63 eV, where 0.5 was allowed and predicting no change gives 1.03", "least_change_taken_as_resolved": "0.65 eV"}}, "failed": {"barrier for electrons": "an error in a change of 1.63 eV, against a bar of 0.50 and 1.60 for predicting no change"}}, "known_limit": "Against 12 measured cases on GaN and SiC, ten of this method's conduction edges were within about 0.8 eV, as often high as low. MgO's was about 3 eV too low, and that of an oxide of Al and Ti 1.5 eV too high. So a change in the barrier for electrons between insulators was no better than predicting none.", "caveats": ["By our own rule, a cell is partly crystallised if its cations' strongest Bragg peak is over half a perfect crystal's. Glassy ones have 0.15 to 0.4 of it, and some lie between.", "The hybrid's gaps of these glasses can miss those of real films by about 2 eV either way. Silica's is 9.9 eV against a measured 8.9 (Afanas'ev and Stesmans, 2000), and MgO's barriers on GaN are 2.3 eV for holes and 0.1 for electrons, against a measured 1.2 and 2.8 (Supardan and colleagues, 2019)."], "quench_ps": 14.4, "partly_crystallised": false, "density_g_cm3": 6.217, "optical_permittivity_zz": 4.313, "gap_ev": {"r2scan": 1.532, "hse06": 2.463, "dielectric_dependent_pbe0": 3.019, "dielectric_dependent_pbe0_with_vibrations": 2.855}, "cations": {"In": {"anions_around": 5.375, "median_bond_angstrom": 2.153}, "Mg": {"anions_around": 5.0, "median_bond_angstrom": 2.074}}, "largest_force_left_ev_angstrom": 0.043, "structure_from_learned_potential": {"lattice_angstrom": [[11.685, 0.0, 0.0], [0.0, 11.685, 0.0], [0.0, 0.0, 11.685]], "sites_fractional": [["O", 0.8164, 0.2998, 0.4439], ["In", 0.7304, 0.2825, 0.2879], ["O", 0.4817, 0.5294, 0.4271], ["O", 0.8934, 0.2047, 0.2506], ["In", 0.5343, 0.5458, 0.8521], ["O", 0.2463, 0.4663, 0.4323], ["In", 0.4691, 0.6244, 0.5877], ["Mg", 0.6428, 0.8739, 0.8639], ["O", 0.3025, 0.2579, 0.0074], ["In", 0.542, 0.1159, 0.3901], ["O", 0.5167, 0.4835, 0.6833], ["O", 0.9924, 0.4141, 0.8234], ["O", 0.0819, 0.2262, 0.6552], ["Mg", 0.1374, 0.2366, 0.0198], ["O", 0.3725, 0.4488, 0.8566], ["O", 0.4907, 0.3366, 0.1406], ["O", 0.9712, 0.5807, 0.5606], ["O", 0.444, 0.1017, 0.1214], ["In", 0.1714, 0.3654, 0.5709], ["In", 0.8862, 0.179, 0.0697], ["O", 0.0669, 0.1071, 0.1168], ["O", 0.8623, 0.9999, 0.1352], ["O", 0.7949, 0.8447, 0.9313], ["O", 0.1329, 0.7899, 0.5821], ["O", 0.4695, 0.9283, 0.587], ["In", 0.9509, 0.208, 0.5264], ["In", 0.6379, 0.4366, 0.0838], ["Mg", 0.9728, 0.2531, 0.7909], ["In", 0.4002, 0.9373, 0.1726], ["In", 0.3052, 0.8574, 0.5952], ["O", 0.373, 0.2019, 0.3602], ["In", 0.7917, 0.6603, 0.5897], ["O", 0.4625, 0.9651, 0.3427], ["In", 0.7069, 0.9388, 0.2047], ["In", 0.2493, 0.5886, 0.8183], ["O", 0.2368, 0.9858, 0.2564], ["O", 0.6375, 0.0925, 0.5384], ["In", 0.8436, 0.5933, 0.1997], ["O", 0.9972, 0.9698, 0.6961], ["In", 0.038, 0.3051, 0.2662], ["O", 0.6517, 0.1181, 0.247], ["O", 0.601, 0.7098, 0.8762], ["O", 0.3668, 0.1483, 0.7653], ["In", 0.3475, 0.4403, 0.0436], ["O", 0.8157, 0.6333, 0.3765], ["In", 0.4094, 0.3699, 0.4357], ["O", 0.3612, 0.7086, 0.7098], ["In", 0.7069, 0.2607, 0.8412], ["O", 0.6214, 0.7058, 0.5355], ["In", 0.1885, 0.0912, 0.7237], ["In", 0.4111, 0.1104, 0.9379], ["O", 0.4963, 0.5487, 0.0345], ["O", 0.5709, 0.8802, 0.1009], ["O", 0.0116, 0.906, 0.9182], ["O", 0.3786, 0.7406, 0.47], ["In", 0.8723, 0.9855, 0.8267], ["In", 0.7638, 0.9682, 0.5505], ["O", 0.208, 0.012, 0.5543], ["O", 0.5786, 0.2944, 0.4219], ["O", 0.1725, 0.6632, 0.3455], ["O", 0.3028, 0.549, 0.1848], ["O", 0.3361, 0.299, 0.5829], ["In", 0.5578, 0.7029, 0.1044], ["Mg", 0.1735, 0.4998, 0.2799], ["O", 0.9266, 0.6253, 0.0325], ["O", 0.3147, 0.9601, 0.9958], ["O", 0.0119, 0.8825, 0.3536], ["Mg", 0.6472, 0.572, 0.3871], ["Mg", 0.9931, 0.5502, 0.7274], ["O", 0.5554, 0.6955, 0.2862], ["In", 0.9306, 0.8234, 0.0601], ["In", 0.9771, 0.0442, 0.2822], ["In", 0.0798, 0.8241, 0.7624], ["O", 0.3333, 0.7735, 0.1924], ["O", 0.7161, 0.9693, 0.7321], ["O", 0.8646, 0.819, 0.543], ["O", 0.2005, 0.3378, 0.208], ["Mg", 0.2396, 0.6788, 0.0768], ["O", 0.3318, 0.6976, 0.9416], ["O", 0.6698, 0.43, 0.8998], ["In", 0.6892, 0.3209, 0.5729], ["In", 0.3453, 0.2355, 0.1848], ["O", 0.1766, 0.5176, 0.6636], ["In", 0.7782, 0.6566, 0.9129], ["In", 0.4221, 0.3257, 0.7343], ["O", 0.1156, 0.1364, 0.8826], ["O", 0.8426, 0.6306, 0.7556], ["O", 0.1104, 0.8106, 0.1016], ["Mg", 0.5875, 0.1884, 0.0998], ["O", 0.0324, 0.358, 0.459], ["O", 0.2383, 0.9155, 0.7662], ["O", 0.7322, 0.4937, 0.5314], ["O", 0.9876, 0.4854, 0.2684], ["O", 0.7098, 0.8976, 0.3804], ["O", 0.9078, 0.0462, 0.4775], ["O", 0.7317, 0.2789, 0.0959], ["O", 0.8573, 0.1564, 0.8925], ["In", 0.3793, 0.6417, 0.3163], ["In", 0.2446, 0.0848, 0.4016], ["In", 0.3745, 0.8394, 0.8579], ["In", 0.1627, 0.824, 0.2727], ["O", 0.086, 0.1576, 0.3736], ["O", 0.8293, 0.7821, 0.1994], ["O", 0.581, 0.1723, 0.9334], ["O", 0.19, 0.5259, 0.991], ["O", 0.0015, 0.3251, 0.064], ["O", 0.0839, 0.6626, 0.8193], ["O", 0.7117, 0.4615, 0.2558], ["In", 0.5379, 0.0586, 0.6912], ["In", 0.0197, 0.4825, 0.9805], ["O", 0.5816, 0.2461, 0.7035], ["O", 0.8259, 0.2601, 0.6857], ["In", 0.8936, 0.4744, 0.4368], ["In", 0.1425, 0.6239, 0.5169], ["In", 0.1409, 0.9863, 0.0096], ["In", 0.5424, 0.8339, 0.4334], ["Mg", 0.8557, 0.7967, 0.3698], ["Mg", 0.0166, 0.9149, 0.5306], ["O", 0.7093, 0.6088, 0.0742], ["O", 0.5011, 0.9597, 0.8435]]}, "structure_after_r2scan": {"lattice_angstrom": [[11.618, 0.315, 0.167], [0.315, 11.704, -0.11], [0.167, -0.11, 11.71]], "sites_fractional": [["O", 0.8114, 0.3018, 0.4489], ["In", 0.7273, 0.2831, 0.2935], ["O", 0.4786, 0.5276, 0.4252], ["O", 0.8968, 0.2102, 0.2521], ["In", 0.5379, 0.546, 0.8518], ["O", 0.2352, 0.4595, 0.4288], ["In", 0.4732, 0.6229, 0.5846], ["Mg", 0.6407, 0.8771, 0.8742], ["O", 0.3086, 0.2595, 0.0053], ["In", 0.5399, 0.1177, 0.3901], ["O", 0.5272, 0.4805, 0.6792], ["O", 0.0024, 0.4195, 0.8139], ["O", 0.0841, 0.2243, 0.6578], ["Mg", 0.142, 0.2408, 0.0274], ["O", 0.3785, 0.4514, 0.8538], ["O", 0.4899, 0.3372, 0.1411], ["O", 0.972, 0.583, 0.5575], ["O", 0.4454, 0.1001, 0.1241], ["In", 0.1654, 0.3632, 0.5757], ["In", 0.8924, 0.1821, 0.0709], ["O", 0.0706, 0.1106, 0.1176], ["O", 0.8689, 0.0006, 0.1376], ["O", 0.7956, 0.8456, 0.934], ["O", 0.1327, 0.7911, 0.5794], ["O", 0.4681, 0.9209, 0.5927], ["In", 0.9428, 0.2079, 0.5398], ["In", 0.6396, 0.4365, 0.0859], ["Mg", 0.9768, 0.2571, 0.7981], ["In", 0.3997, 0.9374, 0.1702], ["In", 0.3039, 0.8552, 0.5955], ["O", 0.3678, 0.2069, 0.3605], ["In", 0.7881, 0.6659, 0.5911], ["O", 0.4452, 0.9747, 0.3497], ["In", 0.7115, 0.9378, 0.2018], ["In", 0.2478, 0.5888, 0.8148], ["O", 0.233, 0.9733, 0.2543], ["O", 0.6239, 0.0871, 0.5391], ["In", 0.8418, 0.5923, 0.1977], ["O", 0.9853, 0.9669, 0.6944], ["In", 0.0417, 0.2994, 0.2834], ["O", 0.6523, 0.1176, 0.2483], ["O", 0.5965, 0.7124, 0.8815], ["O", 0.3729, 0.1496, 0.765], ["In", 0.3531, 0.4385, 0.0386], ["O", 0.8138, 0.6344, 0.3737], ["In", 0.4053, 0.3719, 0.4364], ["O", 0.3591, 0.706, 0.7055], ["In", 0.7054, 0.2532, 0.8418], ["O", 0.6188, 0.7076, 0.5326], ["In", 0.2001, 0.0958, 0.7237], ["In", 0.414, 0.108, 0.94], ["O", 0.4967, 0.5481, 0.0342], ["O", 0.5758, 0.8807, 0.1021], ["O", 0.0114, 0.9108, 0.9201], ["O", 0.3774, 0.7431, 0.4647], ["In", 0.8652, 0.9863, 0.8299], ["In", 0.7599, 0.971, 0.5506], ["O", 0.2166, 0.0146, 0.5564], ["O", 0.5769, 0.2948, 0.4261], ["O", 0.1783, 0.6635, 0.3433], ["O", 0.3032, 0.5449, 0.1838], ["O", 0.337, 0.3039, 0.5859], ["In", 0.5467, 0.7049, 0.1069], ["Mg", 0.1699, 0.4989, 0.2742], ["O", 0.9274, 0.6272, 0.0313], ["O", 0.3174, 0.9601, 0.9972], ["O", 0.0063, 0.8807, 0.3532], ["Mg", 0.6473, 0.5761, 0.3857], ["Mg", 0.9936, 0.5574, 0.7249], ["O", 0.5563, 0.6958, 0.2892], ["In", 0.9369, 0.8216, 0.0582], ["In", 0.9778, 0.0457, 0.2848], ["In", 0.08, 0.8282, 0.7604], ["O", 0.3572, 0.7646, 0.1739], ["O", 0.7114, 0.9725, 0.7356], ["O", 0.8604, 0.8187, 0.54], ["O", 0.1915, 0.3355, 0.1987], ["Mg", 0.246, 0.676, 0.0722], ["O", 0.3325, 0.6933, 0.9323], ["O", 0.6688, 0.4229, 0.9013], ["In", 0.683, 0.3377, 0.5808], ["In", 0.3469, 0.2409, 0.1861], ["O", 0.18, 0.5199, 0.6606], ["In", 0.7778, 0.66, 0.9178], ["In", 0.4244, 0.3258, 0.7329], ["O", 0.1238, 0.1403, 0.8844], ["O", 0.8356, 0.6309, 0.7557], ["O", 0.1159, 0.8035, 0.0994], ["Mg", 0.5899, 0.1851, 0.101], ["O", 0.0272, 0.3509, 0.4678], ["O", 0.2357, 0.9165, 0.7695], ["O", 0.7316, 0.5019, 0.5331], ["O", 0.9894, 0.4827, 0.2717], ["O", 0.7024, 0.901, 0.379], ["O", 0.9031, 0.0495, 0.4791], ["O", 0.7297, 0.2745, 0.1], ["O", 0.8606, 0.1575, 0.8936], ["In", 0.3808, 0.64, 0.3124], ["In", 0.2575, 0.0727, 0.3987], ["In", 0.3774, 0.8345, 0.8544], ["In", 0.1584, 0.8197, 0.2698], ["O", 0.092, 0.1479, 0.3753], ["O", 0.8326, 0.7823, 0.1978], ["O", 0.5869, 0.1594, 0.9351], ["O", 0.1926, 0.5274, 0.9886], ["O", 0.9954, 0.3279, 0.0485], ["O", 0.0796, 0.668, 0.8178], ["O", 0.7122, 0.4618, 0.256], ["In", 0.5333, 0.0536, 0.6927], ["In", 0.025, 0.4822, 0.974], ["O", 0.5862, 0.2451, 0.7055], ["O", 0.8274, 0.2645, 0.6882], ["In", 0.8922, 0.4753, 0.4375], ["In", 0.1441, 0.6228, 0.5145], ["In", 0.1418, 0.9901, 0.0005], ["In", 0.5376, 0.837, 0.4317], ["Mg", 0.8525, 0.7959, 0.3676], ["Mg", 0.0092, 0.9118, 0.53], ["O", 0.7074, 0.6074, 0.0755], ["O", 0.496, 0.9566, 0.8438]]}, "run_times": ["r²SCAN and HSE06 on the channel's crystal in our DFT code (4 atoms): 11 s on 16 vCPUs (Intel Xeon).", "melt, quench and vibrations of the glass with PET-MAD, 6 runs (120 atoms): 2,416 to 3,695 s each on 4 vCPUs (AMD EPYC).", "r²SCAN relaxation of the glass in our DFT code, 6 runs (120 atoms): 203 to 522 s each on 16 vCPUs (AMD EPYC).", "levels of the glass in our DFT code, once with HSE06 and twice with dielectric-dependent PBE0, 6 runs (120 atoms): 329 to 524 s each on 16 vCPUs (AMD EPYC).", "melt and quench of the insulator on the channel with PET-MAD, 10 runs (297 atoms): 944 to 2,157 s each on 16 vCPUs (AMD EPYC, Intel Xeon).", "r²SCAN relaxation of the stack in our DFT code, 10 runs (387 atoms): 360 to 776 s each on 16 vCPUs (AMD EPYC, Intel Xeon)."]}